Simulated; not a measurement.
{"formula": "Pu2Pt4GaSi3", "space_group": "P-4m2", "property": "magnetic ground state among collinear orders", "method": {"name": "r²SCAN", "program": "dft", "known_error": "On compounds of Ce, Yb and the actinides in our tests, it told rightly whether a magnet has a net moment or is an antiferromagnet in 29 of 41, and gave moments to 30 of 43 that have no magnetic order."}, "notes": ["The moments are spins alone, and a site's is that within a sphere whose radius is about 0.4 of its atom's shortest bond.", "The values with spin–orbit coupling rest on a further run, with no atom moved and the spins started along c. All the others leave it out. A small change in an actinide's spin doesn't show that the coupling matters little.", "A partly filled 5f shell has several states in r²SCAN, and a calculation can end in one that is up to 0.1 eV per atom above the lowest, with another gap and another ranking of the magnetic orders. In our tests, r²SCAN's volumes for metals with moments on plutonium ran from 6% too small to 10% too large.", "The moments on plutonium are the spins alone, without the orbital moment, which opposes the spin and is usually as large or larger. The real moments on plutonium, and their order, may be quite different, and in many such metals they vanish. With five 5f electrons plutonium's real moment is about 1 μB at most, and with six it is zero, so a larger spin here doesn't mean a larger real moment.", "The fillings of the 5f orbitals in these states weren't compared, so some of the difference between them may not be a coupling of the spins.", "DFT can miss strong correlation in the 5f bands of plutonium, so the real states at the Fermi level may be quite different.", "r²SCAN can give a metal moments that are too large, or that the real one lacks, and can choose the wrong order."], "caution": "Some of these results are doubtful; see the notes after them.", "structure": {"cell": {"a": 4.227, "c": 9.96}, "sites": [["Pu", "2g", 0, 0.5, 0.2539], ["Pt", "1a", 0, 0, 0], ["Pt", "1b", 0.5, 0.5, 0], ["Pt", "2g", 0, 0.5, 0.632], ["Ga", "1c", 0.5, 0.5, 0.5], ["Si", "1d", 0, 0, 0.5], ["Si", "2g", 0, 0.5, 0.8701]], "relaxed_in": "r²SCAN", "starting_structure": "a calculated one from the Alexandria database"}, "values": {"magnetic_order": "antiferromagnetic", "kind_of_order_is_decided_in_this_method": true, "net_moment_μB_per_formula_unit": 0.0, "site_moments_μB": {"Pu": [4.97, -4.97]}, "with_spin_orbit": {"sizes_of_spin_moments_μB": {"Pu": 4.73}}, "without_it_on_the_same_k_points": {"sizes_of_spin_moments_μB": {"Pu": 4.98}}, "list_of_orders": [{"order": "the ground state's order (spins opposed in all of the Pu–Pu pairs at 4.23 Å and half at 5.81 Å)", "energy_meV_per_magnetic_atom": -50}, {"order": "spins opposed in half of the Pu–Pu pairs at 4.23 Å and half at 5.81 Å", "energy_meV_per_magnetic_atom": -40}, {"order": "parallel spins", "energy_meV_per_magnetic_atom": 0}, {"order": "spins opposed in none of the Pu–Pu pairs at 4.23 Å and half at 5.81 Å", "energy_meV_per_magnetic_atom": 8.4}]}, "ground_state": {"method": "r²SCAN", "program": "dft", "energy_above_hull_meV_per_atom": 0}, "notes_on_the_results": {"notes": ["By their coarse meshes of k-points, the list's energies can be several meV off.", "Spins are opposed in all of the Pu–Pu pairs at 4.23 Å and in half at 5.74 Å. The spins form alternating (110) layers, 3.0 Å apart.", "This is the lowest state found from eight collinear starts. The list's distances and energies, per Pu, are from rougher runs with fewer k-points, on the structure relaxed from parallel spins. With the two compared states relaxed and with the full k-points, this state lies 55 meV per Pu below parallel spins. The list leaves out further states, from −31 up."]}}